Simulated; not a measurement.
{"formula": "K2Al(CO3)(PO4)", "space_group": "P2_1/m", "property": "spin–orbit splittings at the band edges", "method": {"name": "r²SCAN with spin–orbit coupling", "program": "dft", "known_error": "In our tests on 11 semiconductors with no atom heavier than tellurium, r²SCAN's split-off energies were typically 5% under the measured ones (in Carrier and Wei, arXiv:cond-mat/0403409), while its gaps are usually too narrow, and its spin splittings have had only one test against measurement (Sakano et al., arXiv:1205.3005)."}, "notes": ["The bands, and so the gap, were made self-consistent with spin–orbit coupling, with no atom moved.", "The crystal has an inversion, which with time reversal keeps every level twofold, so no band's spins are split.", "Coordinates of k are in the reciprocal axes of the conventional cell.", "The remaining notes are on the crystal's structure and ground state.", "The gap in r²SCAN is typically 20 to 30% too narrow, by our tests."], "values": {"r²SCAN_gap_without_the_coupling_eV": 5.78, "r²SCAN_gap_with_the_coupling_eV": 5.78, "valence_top_at": "near k = (0, 0.25, 0)", "conduction_bottom_at": "Γ", "valence_spin_splitting_meV": 0, "valence_spin_splitting_coefficient_α_eV_Å": 0, "conduction_spin_splitting_meV": 0, "conduction_spin_splitting_coefficient_α_eV_Å": 0}, "structure": {"cell": {"a": 5.405, "b": 6.541, "c": 9.537, "beta": 91.32}, "sites": [["K", "4f", 0.2521, 0.0287, 0.2587], ["Al", "2e", 0.2283, 0.25, 0.8586], ["C", "2e", 0.2594, 0.25, 0.6113], ["P", "2e", 0.7338, 0.25, 0.062], ["O", "2e", 0.0506, 0.25, 0.6771], ["O", "2e", 0.2825, 0.25, 0.4829], ["O", "2e", 0.4452, 0.25, 0.7029], ["O", "2e", 0.4656, 0.25, 1], ["O", "2e", 0.9241, 0.25, 0.9436], ["O", "4f", 0.2305, 0.556, 0.849]], "relaxed_in": "r²SCAN", "starting_structure": "a calculated one from the Materials Project"}, "ground_state": {"method": "r²SCAN", "program": "dft", "energy_above_hull_meV_per_atom": 41, "magnetic_order": "none"}, "notes_on_the_results": {"notes": ["Without the coupling, neither edge is a threefold level that lies clear of the other bands, so no split-off energy is given."]}, "run_times": {"this_property": ["r²SCAN+SOC single point with band energies (24 atoms, 30 k-points, with a search for the band edges over many further k-points): 25 s on 16 vCPUs (Intel Xeon)."]}}